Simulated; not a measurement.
{"series": "XPS lines: N, at the vacancy that O135 leaves in a stack of amorphous Al₂O₃ on amorphous InGa₃Zn₂O₈, and in stacks made from the same glass, by the channel's share of In among In and Ga", "what_changes": "the channel's share of In among In and Ga, and with it the glass's own bonds and built-in field, as it rearranged when its cations were replaced. So a change between members is partly an accident of this small cell, and needn't have the sign of the mean over a film. The atom with the hole differs too, as each member says", "about": "These values are gathered from the members' own records, and the series may have further members that aren't given here. A pair of members is compared in the methods that have both. The methods disagree on it if two put it in opposite orders, each by more than any stated margin, and it's otherwise too close to tell if one is within that margin. Signs are counted likewise. A percentage is null where the mean size is within the margin. Agreement between methods doesn't show that they're right.", "quantities": [{"quantity": "the change that the defect makes in an atom's Al 2p binding energy, in eV, with the defect in charge +1", "methods_and_checks": [{"for": ["50%: a vacancy of O, with N (built at O135), 0.1 Å into the amorphous InGaZnO₄ from interface 2: Al181, bonded to the added N, with bonds to three O and one N"], "about": "XPS binding energies by ΔSCF in VASP 6.6.1, with plane waves to 420 eV and PAW potentials, in the screened hybrid HSE06, the meta-GGA r²SCAN and the GGA PBEsol, each self-consistent. A binding energy is the total energy with one core electron taken from one atom, less the ground state's, with the atoms held. The valence electrons relax about the hole. The hole is spherical and has no spin, and the other core electrons are frozen, so there are no multiplets, spin–orbit splittings, satellites or widths. The structures were relaxed beforehand in our DFT code's HSE06. The runs have the one k-point (¼, ¼, ¼). The electron leaves the cell, and the hole's periodic images are removed by this study's own solution of Komsa and Pasquarello's model, with the layers' calculated optical permittivities. That leaves a lone hole at its nearest interface, with the thick layer on each side going on for ever, and with any layer of under 8.5 Å between them as it is. No layer has free carriers. The defect has the lowest form that a search found near its site, from starts that were built by rule or proposed by learned potentials. It's named as it was built, and its bonds show what it became. Only a few of the added and near atoms have a hole. Most near ones were picked for a bond to an added atom or for the largest change of their potential in our DFT code, so they aren't typical. Each charge has the spin that a search for lower electronic states found in our DFT code, and keeps it with the hole. Of the charges that stayed at the defect, those given are up to three that HSE06 has lowest as the Fermi level crosses the upper half of the gap of amorphous InGaZnO₄, with the one at its top, and the neutral one of a bare O vacancy. None under −4 was tried, and those over +4 only for some impurities and added protons. The defect's own images are removed by that model too, with static permittivities, and its cell is lined up with the clean stack at the far atoms. Each binding energy is calculated as a difference from the same line in a gas, and put on an absolute scale by the measured Al 2p at 79.33 eV in Al(C₅H₇O₂)₃ (as given in Schaaf, Lawrence Berkeley Laboratory preprint LBL-4176, 1975, on an old scale that is probably about 0.2 eV low). A shift uses no measured value. The valence edge of amorphous InGaZnO₄ is its bulk's, at the layer's middle in the clean stack, in each functional's own bands, and a crystal's includes spin–orbit coupling. Its distance from this cell's last filled level is our DFT code's, with r²SCAN's for PBEsol. A measurement from the Fermi level is higher by that level's height over the edge. Against measurements, this study's HSE06 values (r²SCAN's at metals) were off on average by 0.32 eV (28.4%) in 55 shifts of atoms at interfaces or defects (with the right sign in 50 of the 51 of 0.3 eV or more), 0.33 eV (12.1%) in 16 shifts between layers (with the right sign in 16 of the 16 of 0.3 eV or more) and 0.42 eV (42% of a typical shift of 1 eV) in 38 lines counted from another element's or from a metal's Fermi level. Our marks are 25% with nine right signs in ten for each of the first two groups, and 0.5 eV for the third. By those, the first misses. Without GeO₂'s values, whose miss led us to change Ge's PAW file, the first group was 0.29 eV (26.6%) off, and the first misses. 49 more measured values have no calculated one. A measured peak's assignment to a bonding is itself often inferred, and some were measured on another shell, as Ga's and Ge's 3d. As a test of the frozen core, HSE06's shifts between gas molecules were set against all-electron ΔSCF in PySCF: Al 2p was, on average over 2 shifts, 0.15 eV (12%) off. Each value is one atom's, in one small model, and atoms of one bonding differ by a few tenths of an eV in a glass. The core is frozen but for the hole."}, {"for": ["75%: a vacancy of O, with N (built at O135), 0.1 Å into the amorphous In₃GaZn₂O₈ from interface 2: Al181, bonded to the added N, with bonds to three O and one N"], "about": "XPS binding energies by ΔSCF in VASP 6.6.1, with plane waves to 420 eV and PAW potentials, in the screened hybrid HSE06, the meta-GGA r²SCAN and the GGA PBEsol, each self-consistent. A binding energy is the total energy with one core electron taken from one atom, less the ground state's, with the atoms held. The valence electrons relax about the hole. The hole is spherical and has no spin, and the other core electrons are frozen, so there are no multiplets, spin–orbit splittings, satellites or widths. The structures were relaxed beforehand in our DFT code's HSE06. The runs have the one k-point (¼, ¼, ¼). The electron leaves the cell, and the hole's periodic images are removed by this study's own solution of Komsa and Pasquarello's model, with the layers' calculated optical permittivities. That leaves a lone hole at its nearest interface, with the thick layer on each side going on for ever, and with any layer of under 8.5 Å between them as it is. No layer has free carriers. The defect has the lowest form that a search found near its site, from starts that were built by rule or proposed by learned potentials. It's named as it was built, and its bonds show what it became. Only a few of the added and near atoms have a hole. Most near ones were picked for a bond to an added atom or for the largest change of their potential in our DFT code, so they aren't typical. Each charge has the spin that a search for lower electronic states found in our DFT code, and keeps it with the hole. Of the charges that stayed at the defect, those given are up to three that HSE06 has lowest as the Fermi level crosses the upper half of the gap of amorphous In₃GaZn₂O₈, with the one at its top, and the neutral one of a bare O vacancy. None under −4 was tried, and those over +4 only for some impurities and added protons. The defect's own images are removed by that model too, with static permittivities, and its cell is lined up with the clean stack at the far atoms. Each binding energy is calculated as a difference from the same line in a gas, and put on an absolute scale by the measured Al 2p at 79.33 eV in Al(C₅H₇O₂)₃ (as given in Schaaf, Lawrence Berkeley Laboratory preprint LBL-4176, 1975, on an old scale that is probably about 0.2 eV low). A shift uses no measured value. The valence edge of amorphous In₃GaZn₂O₈ is its bulk's, at the layer's middle in the clean stack, in each functional's own bands, and a crystal's includes spin–orbit coupling. Its distance from this cell's last filled level is our DFT code's, with r²SCAN's for PBEsol. A measurement from the Fermi level is higher by that level's height over the edge. Against measurements, this study's HSE06 values (r²SCAN's at metals) were off on average by 0.32 eV (28.4%) in 55 shifts of atoms at interfaces or defects (with the right sign in 50 of the 51 of 0.3 eV or more), 0.33 eV (12.1%) in 16 shifts between layers (with the right sign in 16 of the 16 of 0.3 eV or more) and 0.42 eV (42% of a typical shift of 1 eV) in 38 lines counted from another element's or from a metal's Fermi level. Our marks are 25% with nine right signs in ten for each of the first two groups, and 0.5 eV for the third. By those, the first misses. Without GeO₂'s values, whose miss led us to change Ge's PAW file, the first group was 0.29 eV (26.6%) off, and the first misses. 49 more measured values have no calculated one. A measured peak's assignment to a bonding is itself often inferred, and some were measured on another shell, as Ga's and Ge's 3d. As a test of the frozen core, HSE06's shifts between gas molecules were set against all-electron ΔSCF in PySCF: Al 2p was, on average over 2 shifts, 0.15 eV (12%) off. Each value is one atom's, in one small model, and atoms of one bonding differ by a few tenths of an eV in a glass. The core is frozen but for the hole."}], "members": [{"member": "50%: a vacancy of O, with N (built at O135), 0.1 Å into the amorphous InGaZnO₄ from interface 2: Al181, bonded to the added N, with bonds to three O and one N", "note": "With the defect in charge +1, 6 bonds beyond the defect's own atoms have formed or broken, so the changes include a rearrangement of the stack.", "HSE06": 0.72, "r²SCAN": 0.69, "PBEsol": 0.66}, {"member": "75%: a vacancy of O, with N (built at O135), 0.1 Å into the amorphous In₃GaZn₂O₈ from interface 2: Al181, bonded to the added N, with bonds to three O and one N", "HSE06": 0.63, "r²SCAN": 0.59, "PBEsol": 0.57}], "agreement": {"margin": 0.1, "all methods": {"on_each_member's_sign": {"agree": 2, "disagree": 0}, "on_each_pair's_order": {"agree": 0, "disagree": 0, "too_close_to_tell": 1}}, "r²SCAN against HSE06": {"on_each_member's_sign": {"agree": 2, "disagree": 0}, "on_each_pair's_order": {"agree": 0, "disagree": 0, "too_close_to_tell": 1}, "mean_difference": -0.035, "mean_absolute_difference_as_percent_of_the_mean_size": 5.2, "mean_absolute_difference_in_changes_between_members_as_percent_of_their_mean_size": null}, "PBEsol against HSE06": {"on_each_member's_sign": {"agree": 2, "disagree": 0}, "on_each_pair's_order": {"agree": 0, "disagree": 0, "too_close_to_tell": 1}, "mean_difference": -0.06, "mean_absolute_difference_as_percent_of_the_mean_size": 8.9, "mean_absolute_difference_in_changes_between_members_as_percent_of_their_mean_size": null}}}, {"quantity": "the change that the defect makes in an atom's Al 2p binding energy, in eV, with the defect in charge −1", "methods_and_checks": [{"for": ["50%: a vacancy of O, with N (built at O135), 0.1 Å into the amorphous InGaZnO₄ from interface 2: Al181, bonded to the added N, with bonds to three O and one N"], "about": "XPS binding energies by ΔSCF in VASP 6.6.1, with plane waves to 420 eV and PAW potentials, in the screened hybrid HSE06, the meta-GGA r²SCAN and the GGA PBEsol, each self-consistent. A binding energy is the total energy with one core electron taken from one atom, less the ground state's, with the atoms held. The valence electrons relax about the hole. The hole is spherical and has no spin, and the other core electrons are frozen, so there are no multiplets, spin–orbit splittings, satellites or widths. The structures were relaxed beforehand in our DFT code's HSE06. The runs have the one k-point (¼, ¼, ¼). The electron leaves the cell, and the hole's periodic images are removed by this study's own solution of Komsa and Pasquarello's model, with the layers' calculated optical permittivities. That leaves a lone hole at its nearest interface, with the thick layer on each side going on for ever, and with any layer of under 8.5 Å between them as it is. No layer has free carriers. The defect has the lowest form that a search found near its site, from starts that were built by rule or proposed by learned potentials. It's named as it was built, and its bonds show what it became. Only a few of the added and near atoms have a hole. Most near ones were picked for a bond to an added atom or for the largest change of their potential in our DFT code, so they aren't typical. Each charge has the spin that a search for lower electronic states found in our DFT code, and keeps it with the hole. Of the charges that stayed at the defect, those given are up to three that HSE06 has lowest as the Fermi level crosses the upper half of the gap of amorphous InGaZnO₄, with the one at its top, and the neutral one of a bare O vacancy. None under −4 was tried, and those over +4 only for some impurities and added protons. The defect's own images are removed by that model too, with static permittivities, and its cell is lined up with the clean stack at the far atoms. Each binding energy is calculated as a difference from the same line in a gas, and put on an absolute scale by the measured Al 2p at 79.33 eV in Al(C₅H₇O₂)₃ (as given in Schaaf, Lawrence Berkeley Laboratory preprint LBL-4176, 1975, on an old scale that is probably about 0.2 eV low). A shift uses no measured value. The valence edge of amorphous InGaZnO₄ is its bulk's, at the layer's middle in the clean stack, in each functional's own bands, and a crystal's includes spin–orbit coupling. Its distance from this cell's last filled level is our DFT code's, with r²SCAN's for PBEsol. A measurement from the Fermi level is higher by that level's height over the edge. Against measurements, this study's HSE06 values (r²SCAN's at metals) were off on average by 0.32 eV (28.4%) in 55 shifts of atoms at interfaces or defects (with the right sign in 50 of the 51 of 0.3 eV or more), 0.33 eV (12.1%) in 16 shifts between layers (with the right sign in 16 of the 16 of 0.3 eV or more) and 0.42 eV (42% of a typical shift of 1 eV) in 38 lines counted from another element's or from a metal's Fermi level. Our marks are 25% with nine right signs in ten for each of the first two groups, and 0.5 eV for the third. By those, the first misses. Without GeO₂'s values, whose miss led us to change Ge's PAW file, the first group was 0.29 eV (26.6%) off, and the first misses. 49 more measured values have no calculated one. A measured peak's assignment to a bonding is itself often inferred, and some were measured on another shell, as Ga's and Ge's 3d. As a test of the frozen core, HSE06's shifts between gas molecules were set against all-electron ΔSCF in PySCF: Al 2p was, on average over 2 shifts, 0.15 eV (12%) off. Each value is one atom's, in one small model, and atoms of one bonding differ by a few tenths of an eV in a glass. The core is frozen but for the hole."}, {"for": ["75%: a vacancy of O, with N (built at O135), 0.1 Å into the amorphous In₃GaZn₂O₈ from interface 2: Al181, bonded to the added N, with bonds to three O and one N"], "about": "XPS binding energies by ΔSCF in VASP 6.6.1, with plane waves to 420 eV and PAW potentials, in the screened hybrid HSE06, the meta-GGA r²SCAN and the GGA PBEsol, each self-consistent. A binding energy is the total energy with one core electron taken from one atom, less the ground state's, with the atoms held. The valence electrons relax about the hole. The hole is spherical and has no spin, and the other core electrons are frozen, so there are no multiplets, spin–orbit splittings, satellites or widths. The structures were relaxed beforehand in our DFT code's HSE06. The runs have the one k-point (¼, ¼, ¼). The electron leaves the cell, and the hole's periodic images are removed by this study's own solution of Komsa and Pasquarello's model, with the layers' calculated optical permittivities. That leaves a lone hole at its nearest interface, with the thick layer on each side going on for ever, and with any layer of under 8.5 Å between them as it is. No layer has free carriers. The defect has the lowest form that a search found near its site, from starts that were built by rule or proposed by learned potentials. It's named as it was built, and its bonds show what it became. Only a few of the added and near atoms have a hole. Most near ones were picked for a bond to an added atom or for the largest change of their potential in our DFT code, so they aren't typical. Each charge has the spin that a search for lower electronic states found in our DFT code, and keeps it with the hole. Of the charges that stayed at the defect, those given are up to three that HSE06 has lowest as the Fermi level crosses the upper half of the gap of amorphous In₃GaZn₂O₈, with the one at its top, and the neutral one of a bare O vacancy. None under −4 was tried, and those over +4 only for some impurities and added protons. The defect's own images are removed by that model too, with static permittivities, and its cell is lined up with the clean stack at the far atoms. Each binding energy is calculated as a difference from the same line in a gas, and put on an absolute scale by the measured Al 2p at 79.33 eV in Al(C₅H₇O₂)₃ (as given in Schaaf, Lawrence Berkeley Laboratory preprint LBL-4176, 1975, on an old scale that is probably about 0.2 eV low). A shift uses no measured value. The valence edge of amorphous In₃GaZn₂O₈ is its bulk's, at the layer's middle in the clean stack, in each functional's own bands, and a crystal's includes spin–orbit coupling. Its distance from this cell's last filled level is our DFT code's, with r²SCAN's for PBEsol. A measurement from the Fermi level is higher by that level's height over the edge. Against measurements, this study's HSE06 values (r²SCAN's at metals) were off on average by 0.32 eV (28.4%) in 55 shifts of atoms at interfaces or defects (with the right sign in 50 of the 51 of 0.3 eV or more), 0.33 eV (12.1%) in 16 shifts between layers (with the right sign in 16 of the 16 of 0.3 eV or more) and 0.42 eV (42% of a typical shift of 1 eV) in 38 lines counted from another element's or from a metal's Fermi level. Our marks are 25% with nine right signs in ten for each of the first two groups, and 0.5 eV for the third. By those, the first misses. Without GeO₂'s values, whose miss led us to change Ge's PAW file, the first group was 0.29 eV (26.6%) off, and the first misses. 49 more measured values have no calculated one. A measured peak's assignment to a bonding is itself often inferred, and some were measured on another shell, as Ga's and Ge's 3d. As a test of the frozen core, HSE06's shifts between gas molecules were set against all-electron ΔSCF in PySCF: Al 2p was, on average over 2 shifts, 0.15 eV (12%) off. Each value is one atom's, in one small model, and atoms of one bonding differ by a few tenths of an eV in a glass. The core is frozen but for the hole."}], "members": [{"member": "50%: a vacancy of O, with N (built at O135), 0.1 Å into the amorphous InGaZnO₄ from interface 2: Al181, bonded to the added N, with bonds to three O and one N", "note": "With the defect in charge −1, 5 bonds beyond the defect's own atoms have formed or broken, so the changes include a rearrangement of the stack.", "HSE06": -0.79, "r²SCAN": -0.77, "PBEsol": -0.71}, {"member": "75%: a vacancy of O, with N (built at O135), 0.1 Å into the amorphous In₃GaZn₂O₈ from interface 2: Al181, bonded to the added N, with bonds to three O and one N", "HSE06": -0.79, "r²SCAN": -0.77, "PBEsol": -0.71}], "agreement": {"margin": 0.1, "all methods": {"on_each_member's_sign": {"agree": 2, "disagree": 0}, "on_each_pair's_order": {"agree": 0, "disagree": 0, "too_close_to_tell": 1}}, "r²SCAN against HSE06": {"on_each_member's_sign": {"agree": 2, "disagree": 0}, "on_each_pair's_order": {"agree": 0, "disagree": 0, "too_close_to_tell": 1}, "mean_difference": 0.02, "mean_absolute_difference_as_percent_of_the_mean_size": 2.5, "mean_absolute_difference_in_changes_between_members_as_percent_of_their_mean_size": null}, "PBEsol against HSE06": {"on_each_member's_sign": {"agree": 2, "disagree": 0}, "on_each_pair's_order": {"agree": 0, "disagree": 0, "too_close_to_tell": 1}, "mean_difference": 0.08, "mean_absolute_difference_as_percent_of_the_mean_size": 10.1, "mean_absolute_difference_in_changes_between_members_as_percent_of_their_mean_size": null}}}, {"quantity": "the change that the defect makes in an atom's In 3d binding energy, in eV, with the defect in charge +1", "methods_and_checks": [{"for": ["50%: a vacancy of O, with N (built at O135), 0.1 Å into the amorphous InGaZnO₄ from interface 2: In32, bonded to the added N, with bonds to five O and one N"], "about": "XPS binding energies by ΔSCF in VASP 6.6.1, with plane waves to 420 eV and PAW potentials, in the screened hybrid HSE06, the meta-GGA r²SCAN and the GGA PBEsol, each self-consistent. A binding energy is the total energy with one core electron taken from one atom, less the ground state's, with the atoms held. The valence electrons relax about the hole. The hole is spherical and has no spin, and the other core electrons are frozen, so there are no multiplets, spin–orbit splittings, satellites or widths. The structures were relaxed beforehand in our DFT code's HSE06. The runs have the one k-point (¼, ¼, ¼). The electron leaves the cell, and the hole's periodic images are removed by this study's own solution of Komsa and Pasquarello's model, with the layers' calculated optical permittivities. That leaves a lone hole at its nearest interface, with the thick layer on each side going on for ever, and with any layer of under 8.5 Å between them as it is. No layer has free carriers. The defect has the lowest form that a search found near its site, from starts that were built by rule or proposed by learned potentials. It's named as it was built, and its bonds show what it became. Only a few of the added and near atoms have a hole. Most near ones were picked for a bond to an added atom or for the largest change of their potential in our DFT code, so they aren't typical. Each charge has the spin that a search for lower electronic states found in our DFT code, and keeps it with the hole. Of the charges that stayed at the defect, those given are up to three that HSE06 has lowest as the Fermi level crosses the upper half of the gap of amorphous InGaZnO₄, with the one at its top, and the neutral one of a bare O vacancy. None under −4 was tried, and those over +4 only for some impurities and added protons. The defect's own images are removed by that model too, with static permittivities, and its cell is lined up with the clean stack at the far atoms. Each binding energy is calculated as a difference from the same line in a gas. A shift uses no measured value. The valence edge of amorphous InGaZnO₄ is its bulk's, at the layer's middle in the clean stack, in each functional's own bands, and a crystal's includes spin–orbit coupling. Its distance from this cell's last filled level is our DFT code's, with r²SCAN's for PBEsol. A measurement from the Fermi level is higher by that level's height over the edge. Against measurements, this study's HSE06 values (r²SCAN's at metals) were off on average by 0.32 eV (28.4%) in 55 shifts of atoms at interfaces or defects (with the right sign in 50 of the 51 of 0.3 eV or more), 0.33 eV (12.1%) in 16 shifts between layers (with the right sign in 16 of the 16 of 0.3 eV or more) and 0.42 eV (42% of a typical shift of 1 eV) in 38 lines counted from another element's or from a metal's Fermi level. Our marks are 25% with nine right signs in ten for each of the first two groups, and 0.5 eV for the third. By those, the first misses. Without GeO₂'s values, whose miss led us to change Ge's PAW file, the first group was 0.29 eV (26.6%) off, and the first misses. 49 more measured values have no calculated one. A measured peak's assignment to a bonding is itself often inferred, and some were measured on another shell, as Ga's and Ge's 3d. Of the shifts in the first two groups, In's 2 were 0.20 eV (41%) off, too small. As a test of the frozen core, HSE06's shifts between gas molecules were set against all-electron ΔSCF in PySCF: In 3d was, in one shift, within 0.01 eV (1%). Each value is one atom's, in one small model, and atoms of one bonding differ by a few tenths of an eV in a glass. The core is frozen but for the hole."}, {"for": ["75%: a vacancy of O, with N (built at O135), 0.1 Å into the amorphous In₃GaZn₂O₈ from interface 2: In32, bonded to the added N, with bonds to five O and one N"], "about": "XPS binding energies by ΔSCF in VASP 6.6.1, with plane waves to 420 eV and PAW potentials, in the screened hybrid HSE06, the meta-GGA r²SCAN and the GGA PBEsol, each self-consistent. A binding energy is the total energy with one core electron taken from one atom, less the ground state's, with the atoms held. The valence electrons relax about the hole. The hole is spherical and has no spin, and the other core electrons are frozen, so there are no multiplets, spin–orbit splittings, satellites or widths. The structures were relaxed beforehand in our DFT code's HSE06. The runs have the one k-point (¼, ¼, ¼). The electron leaves the cell, and the hole's periodic images are removed by this study's own solution of Komsa and Pasquarello's model, with the layers' calculated optical permittivities. That leaves a lone hole at its nearest interface, with the thick layer on each side going on for ever, and with any layer of under 8.5 Å between them as it is. No layer has free carriers. The defect has the lowest form that a search found near its site, from starts that were built by rule or proposed by learned potentials. It's named as it was built, and its bonds show what it became. Only a few of the added and near atoms have a hole. Most near ones were picked for a bond to an added atom or for the largest change of their potential in our DFT code, so they aren't typical. Each charge has the spin that a search for lower electronic states found in our DFT code, and keeps it with the hole. Of the charges that stayed at the defect, those given are up to three that HSE06 has lowest as the Fermi level crosses the upper half of the gap of amorphous In₃GaZn₂O₈, with the one at its top, and the neutral one of a bare O vacancy. None under −4 was tried, and those over +4 only for some impurities and added protons. The defect's own images are removed by that model too, with static permittivities, and its cell is lined up with the clean stack at the far atoms. Each binding energy is calculated as a difference from the same line in a gas. A shift uses no measured value. The valence edge of amorphous In₃GaZn₂O₈ is its bulk's, at the layer's middle in the clean stack, in each functional's own bands, and a crystal's includes spin–orbit coupling. Its distance from this cell's last filled level is our DFT code's, with r²SCAN's for PBEsol. A measurement from the Fermi level is higher by that level's height over the edge. Against measurements, this study's HSE06 values (r²SCAN's at metals) were off on average by 0.32 eV (28.4%) in 55 shifts of atoms at interfaces or defects (with the right sign in 50 of the 51 of 0.3 eV or more), 0.33 eV (12.1%) in 16 shifts between layers (with the right sign in 16 of the 16 of 0.3 eV or more) and 0.42 eV (42% of a typical shift of 1 eV) in 38 lines counted from another element's or from a metal's Fermi level. Our marks are 25% with nine right signs in ten for each of the first two groups, and 0.5 eV for the third. By those, the first misses. Without GeO₂'s values, whose miss led us to change Ge's PAW file, the first group was 0.29 eV (26.6%) off, and the first misses. 49 more measured values have no calculated one. A measured peak's assignment to a bonding is itself often inferred, and some were measured on another shell, as Ga's and Ge's 3d. Of the shifts in the first two groups, In's 2 were 0.20 eV (41%) off, too small. As a test of the frozen core, HSE06's shifts between gas molecules were set against all-electron ΔSCF in PySCF: In 3d was, in one shift, within 0.01 eV (1%). Each value is one atom's, in one small model, and atoms of one bonding differ by a few tenths of an eV in a glass. The core is frozen but for the hole."}], "members": [{"member": "50%: a vacancy of O, with N (built at O135), 0.1 Å into the amorphous InGaZnO₄ from interface 2: In32, bonded to the added N, with bonds to five O and one N", "note": "With the defect in charge +1, 6 bonds beyond the defect's own atoms have formed or broken, so the changes include a rearrangement of the stack.", "HSE06": 0.28, "r²SCAN": 0.25, "PBEsol": 0.24}, {"member": "75%: a vacancy of O, with N (built at O135), 0.1 Å into the amorphous In₃GaZn₂O₈ from interface 2: In32, bonded to the added N, with bonds to five O and one N", "HSE06": 0.3, "r²SCAN": 0.27, "PBEsol": 0.25}], "agreement": {"margin": 0.1, "all methods": {"on_each_member's_sign": {"agree": 2, "disagree": 0}, "on_each_pair's_order": {"agree": 0, "disagree": 0, "too_close_to_tell": 1}}, "r²SCAN against HSE06": {"on_each_member's_sign": {"agree": 2, "disagree": 0}, "on_each_pair's_order": {"agree": 0, "disagree": 0, "too_close_to_tell": 1}, "mean_difference": -0.03, "mean_absolute_difference_as_percent_of_the_mean_size": 10.3, "mean_absolute_difference_in_changes_between_members_as_percent_of_their_mean_size": null}, "PBEsol against HSE06": {"on_each_member's_sign": {"agree": 2, "disagree": 0}, "on_each_pair's_order": {"agree": 0, "disagree": 0, "too_close_to_tell": 1}, "mean_difference": -0.045, "mean_absolute_difference_as_percent_of_the_mean_size": 15.5, "mean_absolute_difference_in_changes_between_members_as_percent_of_their_mean_size": null}}}, {"quantity": "the change that the defect makes in an atom's In 3d binding energy, in eV, with the defect in charge −1", "methods_and_checks": [{"for": ["50%: a vacancy of O, with N (built at O135), 0.1 Å into the amorphous InGaZnO₄ from interface 2: In32, bonded to the added N, with bonds to five O and one N"], "about": "XPS binding energies by ΔSCF in VASP 6.6.1, with plane waves to 420 eV and PAW potentials, in the screened hybrid HSE06, the meta-GGA r²SCAN and the GGA PBEsol, each self-consistent. A binding energy is the total energy with one core electron taken from one atom, less the ground state's, with the atoms held. The valence electrons relax about the hole. The hole is spherical and has no spin, and the other core electrons are frozen, so there are no multiplets, spin–orbit splittings, satellites or widths. The structures were relaxed beforehand in our DFT code's HSE06. The runs have the one k-point (¼, ¼, ¼). The electron leaves the cell, and the hole's periodic images are removed by this study's own solution of Komsa and Pasquarello's model, with the layers' calculated optical permittivities. That leaves a lone hole at its nearest interface, with the thick layer on each side going on for ever, and with any layer of under 8.5 Å between them as it is. No layer has free carriers. The defect has the lowest form that a search found near its site, from starts that were built by rule or proposed by learned potentials. It's named as it was built, and its bonds show what it became. Only a few of the added and near atoms have a hole. Most near ones were picked for a bond to an added atom or for the largest change of their potential in our DFT code, so they aren't typical. Each charge has the spin that a search for lower electronic states found in our DFT code, and keeps it with the hole. Of the charges that stayed at the defect, those given are up to three that HSE06 has lowest as the Fermi level crosses the upper half of the gap of amorphous InGaZnO₄, with the one at its top, and the neutral one of a bare O vacancy. None under −4 was tried, and those over +4 only for some impurities and added protons. The defect's own images are removed by that model too, with static permittivities, and its cell is lined up with the clean stack at the far atoms. Each binding energy is calculated as a difference from the same line in a gas. A shift uses no measured value. The valence edge of amorphous InGaZnO₄ is its bulk's, at the layer's middle in the clean stack, in each functional's own bands, and a crystal's includes spin–orbit coupling. Its distance from this cell's last filled level is our DFT code's, with r²SCAN's for PBEsol. A measurement from the Fermi level is higher by that level's height over the edge. Against measurements, this study's HSE06 values (r²SCAN's at metals) were off on average by 0.32 eV (28.4%) in 55 shifts of atoms at interfaces or defects (with the right sign in 50 of the 51 of 0.3 eV or more), 0.33 eV (12.1%) in 16 shifts between layers (with the right sign in 16 of the 16 of 0.3 eV or more) and 0.42 eV (42% of a typical shift of 1 eV) in 38 lines counted from another element's or from a metal's Fermi level. Our marks are 25% with nine right signs in ten for each of the first two groups, and 0.5 eV for the third. By those, the first misses. Without GeO₂'s values, whose miss led us to change Ge's PAW file, the first group was 0.29 eV (26.6%) off, and the first misses. 49 more measured values have no calculated one. A measured peak's assignment to a bonding is itself often inferred, and some were measured on another shell, as Ga's and Ge's 3d. Of the shifts in the first two groups, In's 2 were 0.20 eV (41%) off, too small. As a test of the frozen core, HSE06's shifts between gas molecules were set against all-electron ΔSCF in PySCF: In 3d was, in one shift, within 0.01 eV (1%). Each value is one atom's, in one small model, and atoms of one bonding differ by a few tenths of an eV in a glass. The core is frozen but for the hole."}, {"for": ["75%: a vacancy of O, with N (built at O135), 0.1 Å into the amorphous In₃GaZn₂O₈ from interface 2: In32, bonded to the added N, with bonds to five O and one N"], "about": "XPS binding energies by ΔSCF in VASP 6.6.1, with plane waves to 420 eV and PAW potentials, in the screened hybrid HSE06, the meta-GGA r²SCAN and the GGA PBEsol, each self-consistent. A binding energy is the total energy with one core electron taken from one atom, less the ground state's, with the atoms held. The valence electrons relax about the hole. The hole is spherical and has no spin, and the other core electrons are frozen, so there are no multiplets, spin–orbit splittings, satellites or widths. The structures were relaxed beforehand in our DFT code's HSE06. The runs have the one k-point (¼, ¼, ¼). The electron leaves the cell, and the hole's periodic images are removed by this study's own solution of Komsa and Pasquarello's model, with the layers' calculated optical permittivities. That leaves a lone hole at its nearest interface, with the thick layer on each side going on for ever, and with any layer of under 8.5 Å between them as it is. No layer has free carriers. The defect has the lowest form that a search found near its site, from starts that were built by rule or proposed by learned potentials. It's named as it was built, and its bonds show what it became. Only a few of the added and near atoms have a hole. Most near ones were picked for a bond to an added atom or for the largest change of their potential in our DFT code, so they aren't typical. Each charge has the spin that a search for lower electronic states found in our DFT code, and keeps it with the hole. Of the charges that stayed at the defect, those given are up to three that HSE06 has lowest as the Fermi level crosses the upper half of the gap of amorphous In₃GaZn₂O₈, with the one at its top, and the neutral one of a bare O vacancy. None under −4 was tried, and those over +4 only for some impurities and added protons. The defect's own images are removed by that model too, with static permittivities, and its cell is lined up with the clean stack at the far atoms. Each binding energy is calculated as a difference from the same line in a gas. A shift uses no measured value. The valence edge of amorphous In₃GaZn₂O₈ is its bulk's, at the layer's middle in the clean stack, in each functional's own bands, and a crystal's includes spin–orbit coupling. Its distance from this cell's last filled level is our DFT code's, with r²SCAN's for PBEsol. A measurement from the Fermi level is higher by that level's height over the edge. Against measurements, this study's HSE06 values (r²SCAN's at metals) were off on average by 0.32 eV (28.4%) in 55 shifts of atoms at interfaces or defects (with the right sign in 50 of the 51 of 0.3 eV or more), 0.33 eV (12.1%) in 16 shifts between layers (with the right sign in 16 of the 16 of 0.3 eV or more) and 0.42 eV (42% of a typical shift of 1 eV) in 38 lines counted from another element's or from a metal's Fermi level. Our marks are 25% with nine right signs in ten for each of the first two groups, and 0.5 eV for the third. By those, the first misses. Without GeO₂'s values, whose miss led us to change Ge's PAW file, the first group was 0.29 eV (26.6%) off, and the first misses. 49 more measured values have no calculated one. A measured peak's assignment to a bonding is itself often inferred, and some were measured on another shell, as Ga's and Ge's 3d. Of the shifts in the first two groups, In's 2 were 0.20 eV (41%) off, too small. As a test of the frozen core, HSE06's shifts between gas molecules were set against all-electron ΔSCF in PySCF: In 3d was, in one shift, within 0.01 eV (1%). Each value is one atom's, in one small model, and atoms of one bonding differ by a few tenths of an eV in a glass. The core is frozen but for the hole."}], "members": [{"member": "50%: a vacancy of O, with N (built at O135), 0.1 Å into the amorphous InGaZnO₄ from interface 2: In32, bonded to the added N, with bonds to five O and one N", "note": "With the defect in charge −1, 5 bonds beyond the defect's own atoms have formed or broken, so the changes include a rearrangement of the stack.", "HSE06": -0.58, "r²SCAN": -0.56, "PBEsol": -0.51}, {"member": "75%: a vacancy of O, with N (built at O135), 0.1 Å into the amorphous In₃GaZn₂O₈ from interface 2: In32, bonded to the added N, with bonds to five O and one N", "HSE06": -0.71, "r²SCAN": -0.69, "PBEsol": -0.63}], "agreement": {"margin": 0.1, "all methods": {"on_each_member's_sign": {"agree": 2, "disagree": 0}, "on_each_pair's_order": {"agree": 1, "disagree": 0}}, "r²SCAN against HSE06": {"on_each_member's_sign": {"agree": 2, "disagree": 0}, "on_each_pair's_order": {"agree": 1, "disagree": 0}, "mean_difference": 0.02, "mean_absolute_difference_as_percent_of_the_mean_size": 3.1, "mean_absolute_difference_in_changes_between_members_as_percent_of_their_mean_size": 0.0}, "PBEsol against HSE06": {"on_each_member's_sign": {"agree": 2, "disagree": 0}, "on_each_pair's_order": {"agree": 1, "disagree": 0}, "mean_difference": 0.075, "mean_absolute_difference_as_percent_of_the_mean_size": 11.6, "mean_absolute_difference_in_changes_between_members_as_percent_of_their_mean_size": 7.7}}}, {"quantity": "the added atom's N 1s binding energy from the valence edge of the first layer, in eV, with the defect in charge −1", "methods_and_checks": [{"for": ["50%: a vacancy of O, with N (built at O135), 0.1 Å into the amorphous InGaZnO₄ from interface 2: N271, added, with bonds to one Al, one Ga and one In"], "about": "XPS binding energies by ΔSCF in VASP 6.6.1, with plane waves to 420 eV and PAW potentials, in the screened hybrid HSE06, the meta-GGA r²SCAN and the GGA PBEsol, each self-consistent. A binding energy is the total energy with one core electron taken from one atom, less the ground state's, with the atoms held. The valence electrons relax about the hole. The hole is spherical and has no spin, and the other core electrons are frozen, so there are no multiplets, spin–orbit splittings, satellites or widths. The structures were relaxed beforehand in our DFT code's HSE06. The runs have the one k-point (¼, ¼, ¼). The electron leaves the cell, and the hole's periodic images are removed by this study's own solution of Komsa and Pasquarello's model, with the layers' calculated optical permittivities. That leaves a lone hole at its nearest interface, with the thick layer on each side going on for ever, and with any layer of under 8.5 Å between them as it is. No layer has free carriers. The defect has the lowest form that a search found near its site, from starts that were built by rule or proposed by learned potentials. It's named as it was built, and its bonds show what it became. Only a few of the added and near atoms have a hole. Most near ones were picked for a bond to an added atom or for the largest change of their potential in our DFT code, so they aren't typical. Each charge has the spin that a search for lower electronic states found in our DFT code, and keeps it with the hole. Of the charges that stayed at the defect, those given are up to three that HSE06 has lowest as the Fermi level crosses the upper half of the gap of amorphous InGaZnO₄, with the one at its top, and the neutral one of a bare O vacancy. None under −4 was tried, and those over +4 only for some impurities and added protons. The defect's own images are removed by that model too, with static permittivities, and its cell is lined up with the clean stack at the far atoms. Each binding energy is calculated as a difference from the same line in a gas, and put on an absolute scale by the measured N 1s at 405.56 eV in NH₃ (as given in Huang, J. Chem. Theory Comput., 20, 7990, 2024). A shift uses no measured value. The valence edge of amorphous InGaZnO₄ is its bulk's, at the layer's middle in the clean stack, in each functional's own bands, and a crystal's includes spin–orbit coupling. Its distance from this cell's last filled level is our DFT code's, with r²SCAN's for PBEsol. A measurement from the Fermi level is higher by that level's height over the edge. Against measurements, this study's HSE06 values (r²SCAN's at metals) were off on average by 0.32 eV (28.4%) in 55 shifts of atoms at interfaces or defects (with the right sign in 50 of the 51 of 0.3 eV or more), 0.33 eV (12.1%) in 16 shifts between layers (with the right sign in 16 of the 16 of 0.3 eV or more) and 0.42 eV (42% of a typical shift of 1 eV) in 38 lines counted from another element's or from a metal's Fermi level. Our marks are 25% with nine right signs in ten for each of the first two groups, and 0.5 eV for the third. By those, the first misses. Without GeO₂'s values, whose miss led us to change Ge's PAW file, the first group was 0.29 eV (26.6%) off, and the first misses. 49 more measured values have no calculated one. A measured peak's assignment to a bonding is itself often inferred, and some were measured on another shell, as Ga's and Ge's 3d. As a test of the frozen core, HSE06's shifts between gas molecules were set against all-electron ΔSCF in PySCF: N 1s was, on average over 5 shifts, 0.07 eV (2%) off. Each value is one atom's, in one small model, and atoms of one bonding differ by a few tenths of an eV in a glass. The core is frozen but for the hole."}, {"for": ["75%: a vacancy of O, with N (built at O135), 0.1 Å into the amorphous In₃GaZn₂O₈ from interface 2: N271, added, with bonds to one Al, one Ga and one In"], "about": "XPS binding energies by ΔSCF in VASP 6.6.1, with plane waves to 420 eV and PAW potentials, in the screened hybrid HSE06, the meta-GGA r²SCAN and the GGA PBEsol, each self-consistent. A binding energy is the total energy with one core electron taken from one atom, less the ground state's, with the atoms held. The valence electrons relax about the hole. The hole is spherical and has no spin, and the other core electrons are frozen, so there are no multiplets, spin–orbit splittings, satellites or widths. The structures were relaxed beforehand in our DFT code's HSE06. The runs have the one k-point (¼, ¼, ¼). The electron leaves the cell, and the hole's periodic images are removed by this study's own solution of Komsa and Pasquarello's model, with the layers' calculated optical permittivities. That leaves a lone hole at its nearest interface, with the thick layer on each side going on for ever, and with any layer of under 8.5 Å between them as it is. No layer has free carriers. The defect has the lowest form that a search found near its site, from starts that were built by rule or proposed by learned potentials. It's named as it was built, and its bonds show what it became. Only a few of the added and near atoms have a hole. Most near ones were picked for a bond to an added atom or for the largest change of their potential in our DFT code, so they aren't typical. Each charge has the spin that a search for lower electronic states found in our DFT code, and keeps it with the hole. Of the charges that stayed at the defect, those given are up to three that HSE06 has lowest as the Fermi level crosses the upper half of the gap of amorphous In₃GaZn₂O₈, with the one at its top, and the neutral one of a bare O vacancy. None under −4 was tried, and those over +4 only for some impurities and added protons. The defect's own images are removed by that model too, with static permittivities, and its cell is lined up with the clean stack at the far atoms. Each binding energy is calculated as a difference from the same line in a gas, and put on an absolute scale by the measured N 1s at 405.56 eV in NH₃ (as given in Huang, J. Chem. Theory Comput., 20, 7990, 2024). A shift uses no measured value. The valence edge of amorphous In₃GaZn₂O₈ is its bulk's, at the layer's middle in the clean stack, in each functional's own bands, and a crystal's includes spin–orbit coupling. Its distance from this cell's last filled level is our DFT code's, with r²SCAN's for PBEsol. A measurement from the Fermi level is higher by that level's height over the edge. Against measurements, this study's HSE06 values (r²SCAN's at metals) were off on average by 0.32 eV (28.4%) in 55 shifts of atoms at interfaces or defects (with the right sign in 50 of the 51 of 0.3 eV or more), 0.33 eV (12.1%) in 16 shifts between layers (with the right sign in 16 of the 16 of 0.3 eV or more) and 0.42 eV (42% of a typical shift of 1 eV) in 38 lines counted from another element's or from a metal's Fermi level. Our marks are 25% with nine right signs in ten for each of the first two groups, and 0.5 eV for the third. By those, the first misses. Without GeO₂'s values, whose miss led us to change Ge's PAW file, the first group was 0.29 eV (26.6%) off, and the first misses. 49 more measured values have no calculated one. A measured peak's assignment to a bonding is itself often inferred, and some were measured on another shell, as Ga's and Ge's 3d. As a test of the frozen core, HSE06's shifts between gas molecules were set against all-electron ΔSCF in PySCF: N 1s was, on average over 5 shifts, 0.07 eV (2%) off. Each value is one atom's, in one small model, and atoms of one bonding differ by a few tenths of an eV in a glass. The core is frozen but for the hole."}], "members": [{"member": "50%: a vacancy of O, with N (built at O135), 0.1 Å into the amorphous InGaZnO₄ from interface 2: N271, added, with bonds to one Al, one Ga and one In", "note": "With the defect in charge −1, 5 bonds beyond the defect's own atoms have formed or broken, so the changes include a rearrangement of the stack.", "HSE06": 392.95, "r²SCAN": 393.7, "PBEsol": 394.27}, {"member": "75%: a vacancy of O, with N (built at O135), 0.1 Å into the amorphous In₃GaZn₂O₈ from interface 2: N271, added, with bonds to one Al, one Ga and one In", "HSE06": 393.39, "r²SCAN": 394.12, "PBEsol": 394.64}], "agreement": {"margin": 0.1, "all methods": {"on_each_member's_sign": {"agree": 2, "disagree": 0}, "on_each_pair's_order": {"agree": 1, "disagree": 0}}, "r²SCAN against HSE06": {"on_each_member's_sign": {"agree": 2, "disagree": 0}, "on_each_pair's_order": {"agree": 1, "disagree": 0}, "mean_difference": 0.74, "mean_absolute_difference_as_percent_of_the_mean_size": 0.2, "mean_absolute_difference_in_changes_between_members_as_percent_of_their_mean_size": 4.5}, "PBEsol against HSE06": {"on_each_member's_sign": {"agree": 2, "disagree": 0}, "on_each_pair's_order": {"agree": 1, "disagree": 0}, "mean_difference": 1.28, "mean_absolute_difference_as_percent_of_the_mean_size": 0.3, "mean_absolute_difference_in_changes_between_members_as_percent_of_their_mean_size": 15.9}}}, {"quantity": "the added atom's N 1s binding energy from the valence edge of the first layer, in eV, with the defect in charge +1", "methods_and_checks": [{"for": ["50%: a vacancy of O, with N (built at O135), 0.1 Å into the amorphous InGaZnO₄ from interface 2: N271, added, with bonds to one Al, one Ga, one In and one O"], "about": "XPS binding energies by ΔSCF in VASP 6.6.1, with plane waves to 420 eV and PAW potentials, in the screened hybrid HSE06, the meta-GGA r²SCAN and the GGA PBEsol, each self-consistent. A binding energy is the total energy with one core electron taken from one atom, less the ground state's, with the atoms held. The valence electrons relax about the hole. The hole is spherical and has no spin, and the other core electrons are frozen, so there are no multiplets, spin–orbit splittings, satellites or widths. The structures were relaxed beforehand in our DFT code's HSE06. The runs have the one k-point (¼, ¼, ¼). The electron leaves the cell, and the hole's periodic images are removed by this study's own solution of Komsa and Pasquarello's model, with the layers' calculated optical permittivities. That leaves a lone hole at its nearest interface, with the thick layer on each side going on for ever, and with any layer of under 8.5 Å between them as it is. No layer has free carriers. The defect has the lowest form that a search found near its site, from starts that were built by rule or proposed by learned potentials. It's named as it was built, and its bonds show what it became. Only a few of the added and near atoms have a hole. Most near ones were picked for a bond to an added atom or for the largest change of their potential in our DFT code, so they aren't typical. Each charge has the spin that a search for lower electronic states found in our DFT code, and keeps it with the hole. Of the charges that stayed at the defect, those given are up to three that HSE06 has lowest as the Fermi level crosses the upper half of the gap of amorphous InGaZnO₄, with the one at its top, and the neutral one of a bare O vacancy. None under −4 was tried, and those over +4 only for some impurities and added protons. The defect's own images are removed by that model too, with static permittivities, and its cell is lined up with the clean stack at the far atoms. Each binding energy is calculated as a difference from the same line in a gas, and put on an absolute scale by the measured N 1s at 405.56 eV in NH₃ (as given in Huang, J. Chem. Theory Comput., 20, 7990, 2024). A shift uses no measured value. The valence edge of amorphous InGaZnO₄ is its bulk's, at the layer's middle in the clean stack, in each functional's own bands, and a crystal's includes spin–orbit coupling. Its distance from this cell's last filled level is our DFT code's, with r²SCAN's for PBEsol. A measurement from the Fermi level is higher by that level's height over the edge. Against measurements, this study's HSE06 values (r²SCAN's at metals) were off on average by 0.32 eV (28.4%) in 55 shifts of atoms at interfaces or defects (with the right sign in 50 of the 51 of 0.3 eV or more), 0.33 eV (12.1%) in 16 shifts between layers (with the right sign in 16 of the 16 of 0.3 eV or more) and 0.42 eV (42% of a typical shift of 1 eV) in 38 lines counted from another element's or from a metal's Fermi level. Our marks are 25% with nine right signs in ten for each of the first two groups, and 0.5 eV for the third. By those, the first misses. Without GeO₂'s values, whose miss led us to change Ge's PAW file, the first group was 0.29 eV (26.6%) off, and the first misses. 49 more measured values have no calculated one. A measured peak's assignment to a bonding is itself often inferred, and some were measured on another shell, as Ga's and Ge's 3d. As a test of the frozen core, HSE06's shifts between gas molecules were set against all-electron ΔSCF in PySCF: N 1s was, on average over 5 shifts, 0.07 eV (2%) off. Each value is one atom's, in one small model, and atoms of one bonding differ by a few tenths of an eV in a glass. The core is frozen but for the hole."}, {"for": ["75%: a vacancy of O, with N (built at O135), 0.1 Å into the amorphous In₃GaZn₂O₈ from interface 2: N271, added, with bonds to one Al, one Ga, one In and one O"], "about": "XPS binding energies by ΔSCF in VASP 6.6.1, with plane waves to 420 eV and PAW potentials, in the screened hybrid HSE06, the meta-GGA r²SCAN and the GGA PBEsol, each self-consistent. A binding energy is the total energy with one core electron taken from one atom, less the ground state's, with the atoms held. The valence electrons relax about the hole. The hole is spherical and has no spin, and the other core electrons are frozen, so there are no multiplets, spin–orbit splittings, satellites or widths. The structures were relaxed beforehand in our DFT code's HSE06. The runs have the one k-point (¼, ¼, ¼). The electron leaves the cell, and the hole's periodic images are removed by this study's own solution of Komsa and Pasquarello's model, with the layers' calculated optical permittivities. That leaves a lone hole at its nearest interface, with the thick layer on each side going on for ever, and with any layer of under 8.5 Å between them as it is. No layer has free carriers. The defect has the lowest form that a search found near its site, from starts that were built by rule or proposed by learned potentials. It's named as it was built, and its bonds show what it became. Only a few of the added and near atoms have a hole. Most near ones were picked for a bond to an added atom or for the largest change of their potential in our DFT code, so they aren't typical. Each charge has the spin that a search for lower electronic states found in our DFT code, and keeps it with the hole. Of the charges that stayed at the defect, those given are up to three that HSE06 has lowest as the Fermi level crosses the upper half of the gap of amorphous In₃GaZn₂O₈, with the one at its top, and the neutral one of a bare O vacancy. None under −4 was tried, and those over +4 only for some impurities and added protons. The defect's own images are removed by that model too, with static permittivities, and its cell is lined up with the clean stack at the far atoms. Each binding energy is calculated as a difference from the same line in a gas, and put on an absolute scale by the measured N 1s at 405.56 eV in NH₃ (as given in Huang, J. Chem. Theory Comput., 20, 7990, 2024). A shift uses no measured value. The valence edge of amorphous In₃GaZn₂O₈ is its bulk's, at the layer's middle in the clean stack, in each functional's own bands, and a crystal's includes spin–orbit coupling. Its distance from this cell's last filled level is our DFT code's, with r²SCAN's for PBEsol. A measurement from the Fermi level is higher by that level's height over the edge. Against measurements, this study's HSE06 values (r²SCAN's at metals) were off on average by 0.32 eV (28.4%) in 55 shifts of atoms at interfaces or defects (with the right sign in 50 of the 51 of 0.3 eV or more), 0.33 eV (12.1%) in 16 shifts between layers (with the right sign in 16 of the 16 of 0.3 eV or more) and 0.42 eV (42% of a typical shift of 1 eV) in 38 lines counted from another element's or from a metal's Fermi level. Our marks are 25% with nine right signs in ten for each of the first two groups, and 0.5 eV for the third. By those, the first misses. Without GeO₂'s values, whose miss led us to change Ge's PAW file, the first group was 0.29 eV (26.6%) off, and the first misses. 49 more measured values have no calculated one. A measured peak's assignment to a bonding is itself often inferred, and some were measured on another shell, as Ga's and Ge's 3d. As a test of the frozen core, HSE06's shifts between gas molecules were set against all-electron ΔSCF in PySCF: N 1s was, on average over 5 shifts, 0.07 eV (2%) off. Each value is one atom's, in one small model, and atoms of one bonding differ by a few tenths of an eV in a glass. The core is frozen but for the hole."}], "members": [{"member": "50%: a vacancy of O, with N (built at O135), 0.1 Å into the amorphous InGaZnO₄ from interface 2: N271, added, with bonds to one Al, one Ga, one In and one O", "note": "With the defect in charge +1, 6 bonds beyond the defect's own atoms have formed or broken, so the changes include a rearrangement of the stack.", "HSE06": 396.82, "r²SCAN": 397.45}, {"member": "75%: a vacancy of O, with N (built at O135), 0.1 Å into the amorphous In₃GaZn₂O₈ from interface 2: N271, added, with bonds to one Al, one Ga, one In and one O", "HSE06": 397.17, "r²SCAN": 397.79, "PBEsol": 398.1}], "agreement": {"margin": 0.1, "all methods": {"on_each_member's_sign": {"agree": 2, "disagree": 0}, "on_each_pair's_order": {"agree": 1, "disagree": 0}}, "r²SCAN against HSE06": {"on_each_member's_sign": {"agree": 2, "disagree": 0}, "on_each_pair's_order": {"agree": 1, "disagree": 0}, "mean_difference": 0.625, "mean_absolute_difference_as_percent_of_the_mean_size": 0.2, "mean_absolute_difference_in_changes_between_members_as_percent_of_their_mean_size": 2.9}}}, {"quantity": "the change that the defect makes in an atom's O 1s binding energy, in eV, with the defect in charge +1", "methods_and_checks": [{"for": ["50%: a vacancy of O, with N (built at O135), 0.1 Å into the amorphous InGaZnO₄ from interface 2: O256, 3.2 Å from the defect's centre, with bonds to three In and one Zn"], "about": "XPS binding energies by ΔSCF in VASP 6.6.1, with plane waves to 420 eV and PAW potentials, in the screened hybrid HSE06, the meta-GGA r²SCAN and the GGA PBEsol, each self-consistent. A binding energy is the total energy with one core electron taken from one atom, less the ground state's, with the atoms held. The valence electrons relax about the hole. The hole is spherical and has no spin, and the other core electrons are frozen, so there are no multiplets, spin–orbit splittings, satellites or widths. The structures were relaxed beforehand in our DFT code's HSE06. The runs have the one k-point (¼, ¼, ¼). The electron leaves the cell, and the hole's periodic images are removed by this study's own solution of Komsa and Pasquarello's model, with the layers' calculated optical permittivities. That leaves a lone hole at its nearest interface, with the thick layer on each side going on for ever, and with any layer of under 8.5 Å between them as it is. No layer has free carriers. The defect has the lowest form that a search found near its site, from starts that were built by rule or proposed by learned potentials. It's named as it was built, and its bonds show what it became. Only a few of the added and near atoms have a hole. Most near ones were picked for a bond to an added atom or for the largest change of their potential in our DFT code, so they aren't typical. Each charge has the spin that a search for lower electronic states found in our DFT code, and keeps it with the hole. Of the charges that stayed at the defect, those given are up to three that HSE06 has lowest as the Fermi level crosses the upper half of the gap of amorphous InGaZnO₄, with the one at its top, and the neutral one of a bare O vacancy. None under −4 was tried, and those over +4 only for some impurities and added protons. The defect's own images are removed by that model too, with static permittivities, and its cell is lined up with the clean stack at the far atoms. Each binding energy is calculated as a difference from the same line in a gas, and put on an absolute scale by the measured O 1s at 539.9 eV in H₂O (as given in Huang, J. Chem. Theory Comput., 20, 7990, 2024). A shift uses no measured value. The valence edge of amorphous InGaZnO₄ is its bulk's, at the layer's middle in the clean stack, in each functional's own bands, and a crystal's includes spin–orbit coupling. Its distance from this cell's last filled level is our DFT code's, with r²SCAN's for PBEsol. A measurement from the Fermi level is higher by that level's height over the edge. Against measurements, this study's HSE06 values (r²SCAN's at metals) were off on average by 0.32 eV (28.4%) in 55 shifts of atoms at interfaces or defects (with the right sign in 50 of the 51 of 0.3 eV or more), 0.33 eV (12.1%) in 16 shifts between layers (with the right sign in 16 of the 16 of 0.3 eV or more) and 0.42 eV (42% of a typical shift of 1 eV) in 38 lines counted from another element's or from a metal's Fermi level. Our marks are 25% with nine right signs in ten for each of the first two groups, and 0.5 eV for the third. By those, the first misses. Without GeO₂'s values, whose miss led us to change Ge's PAW file, the first group was 0.29 eV (26.6%) off, and the first misses. 49 more measured values have no calculated one. A measured peak's assignment to a bonding is itself often inferred, and some were measured on another shell, as Ga's and Ge's 3d. Of the shifts in the first two groups, O's 12 were 0.50 eV (32.1%) off. As a test of the frozen core, HSE06's shifts between gas molecules were set against all-electron ΔSCF in PySCF: O 1s was, on average over 15 shifts, 0.02 eV (1%) off. Each value is one atom's, in one small model, and atoms of one bonding differ by a few tenths of an eV in a glass. The core is frozen but for the hole."}, {"for": ["75%: a vacancy of O, with N (built at O135), 0.1 Å into the amorphous In₃GaZn₂O₈ from interface 2: O256, 3.4 Å from the defect's centre, with bonds to two In and two Zn"], "about": "XPS binding energies by ΔSCF in VASP 6.6.1, with plane waves to 420 eV and PAW potentials, in the screened hybrid HSE06, the meta-GGA r²SCAN and the GGA PBEsol, each self-consistent. A binding energy is the total energy with one core electron taken from one atom, less the ground state's, with the atoms held. The valence electrons relax about the hole. The hole is spherical and has no spin, and the other core electrons are frozen, so there are no multiplets, spin–orbit splittings, satellites or widths. The structures were relaxed beforehand in our DFT code's HSE06. The runs have the one k-point (¼, ¼, ¼). The electron leaves the cell, and the hole's periodic images are removed by this study's own solution of Komsa and Pasquarello's model, with the layers' calculated optical permittivities. That leaves a lone hole at its nearest interface, with the thick layer on each side going on for ever, and with any layer of under 8.5 Å between them as it is. No layer has free carriers. The defect has the lowest form that a search found near its site, from starts that were built by rule or proposed by learned potentials. It's named as it was built, and its bonds show what it became. Only a few of the added and near atoms have a hole. Most near ones were picked for a bond to an added atom or for the largest change of their potential in our DFT code, so they aren't typical. Each charge has the spin that a search for lower electronic states found in our DFT code, and keeps it with the hole. Of the charges that stayed at the defect, those given are up to three that HSE06 has lowest as the Fermi level crosses the upper half of the gap of amorphous In₃GaZn₂O₈, with the one at its top, and the neutral one of a bare O vacancy. None under −4 was tried, and those over +4 only for some impurities and added protons. The defect's own images are removed by that model too, with static permittivities, and its cell is lined up with the clean stack at the far atoms. Each binding energy is calculated as a difference from the same line in a gas, and put on an absolute scale by the measured O 1s at 539.9 eV in H₂O (as given in Huang, J. Chem. Theory Comput., 20, 7990, 2024). A shift uses no measured value. The valence edge of amorphous In₃GaZn₂O₈ is its bulk's, at the layer's middle in the clean stack, in each functional's own bands, and a crystal's includes spin–orbit coupling. Its distance from this cell's last filled level is our DFT code's, with r²SCAN's for PBEsol. A measurement from the Fermi level is higher by that level's height over the edge. Against measurements, this study's HSE06 values (r²SCAN's at metals) were off on average by 0.32 eV (28.4%) in 55 shifts of atoms at interfaces or defects (with the right sign in 50 of the 51 of 0.3 eV or more), 0.33 eV (12.1%) in 16 shifts between layers (with the right sign in 16 of the 16 of 0.3 eV or more) and 0.42 eV (42% of a typical shift of 1 eV) in 38 lines counted from another element's or from a metal's Fermi level. Our marks are 25% with nine right signs in ten for each of the first two groups, and 0.5 eV for the third. By those, the first misses. Without GeO₂'s values, whose miss led us to change Ge's PAW file, the first group was 0.29 eV (26.6%) off, and the first misses. 49 more measured values have no calculated one. A measured peak's assignment to a bonding is itself often inferred, and some were measured on another shell, as Ga's and Ge's 3d. Of the shifts in the first two groups, O's 12 were 0.50 eV (32.1%) off. As a test of the frozen core, HSE06's shifts between gas molecules were set against all-electron ΔSCF in PySCF: O 1s was, on average over 15 shifts, 0.02 eV (1%) off. Each value is one atom's, in one small model, and atoms of one bonding differ by a few tenths of an eV in a glass. The core is frozen but for the hole."}], "members": [{"member": "50%: a vacancy of O, with N (built at O135), 0.1 Å into the amorphous InGaZnO₄ from interface 2: O256, 3.2 Å from the defect's centre, with bonds to three In and one Zn", "note": "With the defect in charge +1, 6 bonds beyond the defect's own atoms have formed or broken, so the changes include a rearrangement of the stack.", "HSE06": 0.22, "r²SCAN": 0.21, "PBEsol": 0.19}, {"member": "75%: a vacancy of O, with N (built at O135), 0.1 Å into the amorphous In₃GaZn₂O₈ from interface 2: O256, 3.4 Å from the defect's centre, with bonds to two In and two Zn", "HSE06": 0.25, "r²SCAN": 0.24, "PBEsol": 0.21}], "agreement": {"margin": 0.1, "all methods": {"on_each_member's_sign": {"agree": 2, "disagree": 0}, "on_each_pair's_order": {"agree": 0, "disagree": 0, "too_close_to_tell": 1}}, "r²SCAN against HSE06": {"on_each_member's_sign": {"agree": 2, "disagree": 0}, "on_each_pair's_order": {"agree": 0, "disagree": 0, "too_close_to_tell": 1}, "mean_difference": -0.01, "mean_absolute_difference_as_percent_of_the_mean_size": 4.3, "mean_absolute_difference_in_changes_between_members_as_percent_of_their_mean_size": null}, "PBEsol against HSE06": {"on_each_member's_sign": {"agree": 2, "disagree": 0}, "on_each_pair's_order": {"agree": 0, "disagree": 0, "too_close_to_tell": 1}, "mean_difference": -0.035, "mean_absolute_difference_as_percent_of_the_mean_size": 14.9, "mean_absolute_difference_in_changes_between_members_as_percent_of_their_mean_size": null}}}, {"quantity": "the change that the defect makes in an atom's O 1s binding energy, in eV, with the defect in charge −1", "methods_and_checks": [{"for": ["50%: a vacancy of O, with N (built at O135), 0.1 Å into the amorphous InGaZnO₄ from interface 2: O256, 3.2 Å from the defect's centre, with bonds to three In and one Zn"], "about": "XPS binding energies by ΔSCF in VASP 6.6.1, with plane waves to 420 eV and PAW potentials, in the screened hybrid HSE06, the meta-GGA r²SCAN and the GGA PBEsol, each self-consistent. A binding energy is the total energy with one core electron taken from one atom, less the ground state's, with the atoms held. The valence electrons relax about the hole. The hole is spherical and has no spin, and the other core electrons are frozen, so there are no multiplets, spin–orbit splittings, satellites or widths. The structures were relaxed beforehand in our DFT code's HSE06. The runs have the one k-point (¼, ¼, ¼). The electron leaves the cell, and the hole's periodic images are removed by this study's own solution of Komsa and Pasquarello's model, with the layers' calculated optical permittivities. That leaves a lone hole at its nearest interface, with the thick layer on each side going on for ever, and with any layer of under 8.5 Å between them as it is. No layer has free carriers. The defect has the lowest form that a search found near its site, from starts that were built by rule or proposed by learned potentials. It's named as it was built, and its bonds show what it became. Only a few of the added and near atoms have a hole. Most near ones were picked for a bond to an added atom or for the largest change of their potential in our DFT code, so they aren't typical. Each charge has the spin that a search for lower electronic states found in our DFT code, and keeps it with the hole. Of the charges that stayed at the defect, those given are up to three that HSE06 has lowest as the Fermi level crosses the upper half of the gap of amorphous InGaZnO₄, with the one at its top, and the neutral one of a bare O vacancy. None under −4 was tried, and those over +4 only for some impurities and added protons. The defect's own images are removed by that model too, with static permittivities, and its cell is lined up with the clean stack at the far atoms. Each binding energy is calculated as a difference from the same line in a gas, and put on an absolute scale by the measured O 1s at 539.9 eV in H₂O (as given in Huang, J. Chem. Theory Comput., 20, 7990, 2024). A shift uses no measured value. The valence edge of amorphous InGaZnO₄ is its bulk's, at the layer's middle in the clean stack, in each functional's own bands, and a crystal's includes spin–orbit coupling. Its distance from this cell's last filled level is our DFT code's, with r²SCAN's for PBEsol. A measurement from the Fermi level is higher by that level's height over the edge. Against measurements, this study's HSE06 values (r²SCAN's at metals) were off on average by 0.32 eV (28.4%) in 55 shifts of atoms at interfaces or defects (with the right sign in 50 of the 51 of 0.3 eV or more), 0.33 eV (12.1%) in 16 shifts between layers (with the right sign in 16 of the 16 of 0.3 eV or more) and 0.42 eV (42% of a typical shift of 1 eV) in 38 lines counted from another element's or from a metal's Fermi level. Our marks are 25% with nine right signs in ten for each of the first two groups, and 0.5 eV for the third. By those, the first misses. Without GeO₂'s values, whose miss led us to change Ge's PAW file, the first group was 0.29 eV (26.6%) off, and the first misses. 49 more measured values have no calculated one. A measured peak's assignment to a bonding is itself often inferred, and some were measured on another shell, as Ga's and Ge's 3d. Of the shifts in the first two groups, O's 12 were 0.50 eV (32.1%) off. As a test of the frozen core, HSE06's shifts between gas molecules were set against all-electron ΔSCF in PySCF: O 1s was, on average over 15 shifts, 0.02 eV (1%) off. Each value is one atom's, in one small model, and atoms of one bonding differ by a few tenths of an eV in a glass. The core is frozen but for the hole."}, {"for": ["75%: a vacancy of O, with N (built at O135), 0.1 Å into the amorphous In₃GaZn₂O₈ from interface 2: O256, 3.3 Å from the defect's centre, with bonds to two In and two Zn"], "about": "XPS binding energies by ΔSCF in VASP 6.6.1, with plane waves to 420 eV and PAW potentials, in the screened hybrid HSE06, the meta-GGA r²SCAN and the GGA PBEsol, each self-consistent. A binding energy is the total energy with one core electron taken from one atom, less the ground state's, with the atoms held. The valence electrons relax about the hole. The hole is spherical and has no spin, and the other core electrons are frozen, so there are no multiplets, spin–orbit splittings, satellites or widths. The structures were relaxed beforehand in our DFT code's HSE06. The runs have the one k-point (¼, ¼, ¼). The electron leaves the cell, and the hole's periodic images are removed by this study's own solution of Komsa and Pasquarello's model, with the layers' calculated optical permittivities. That leaves a lone hole at its nearest interface, with the thick layer on each side going on for ever, and with any layer of under 8.5 Å between them as it is. No layer has free carriers. The defect has the lowest form that a search found near its site, from starts that were built by rule or proposed by learned potentials. It's named as it was built, and its bonds show what it became. Only a few of the added and near atoms have a hole. Most near ones were picked for a bond to an added atom or for the largest change of their potential in our DFT code, so they aren't typical. Each charge has the spin that a search for lower electronic states found in our DFT code, and keeps it with the hole. Of the charges that stayed at the defect, those given are up to three that HSE06 has lowest as the Fermi level crosses the upper half of the gap of amorphous In₃GaZn₂O₈, with the one at its top, and the neutral one of a bare O vacancy. None under −4 was tried, and those over +4 only for some impurities and added protons. The defect's own images are removed by that model too, with static permittivities, and its cell is lined up with the clean stack at the far atoms. Each binding energy is calculated as a difference from the same line in a gas, and put on an absolute scale by the measured O 1s at 539.9 eV in H₂O (as given in Huang, J. Chem. Theory Comput., 20, 7990, 2024). A shift uses no measured value. The valence edge of amorphous In₃GaZn₂O₈ is its bulk's, at the layer's middle in the clean stack, in each functional's own bands, and a crystal's includes spin–orbit coupling. Its distance from this cell's last filled level is our DFT code's, with r²SCAN's for PBEsol. A measurement from the Fermi level is higher by that level's height over the edge. Against measurements, this study's HSE06 values (r²SCAN's at metals) were off on average by 0.32 eV (28.4%) in 55 shifts of atoms at interfaces or defects (with the right sign in 50 of the 51 of 0.3 eV or more), 0.33 eV (12.1%) in 16 shifts between layers (with the right sign in 16 of the 16 of 0.3 eV or more) and 0.42 eV (42% of a typical shift of 1 eV) in 38 lines counted from another element's or from a metal's Fermi level. Our marks are 25% with nine right signs in ten for each of the first two groups, and 0.5 eV for the third. By those, the first misses. Without GeO₂'s values, whose miss led us to change Ge's PAW file, the first group was 0.29 eV (26.6%) off, and the first misses. 49 more measured values have no calculated one. A measured peak's assignment to a bonding is itself often inferred, and some were measured on another shell, as Ga's and Ge's 3d. Of the shifts in the first two groups, O's 12 were 0.50 eV (32.1%) off. As a test of the frozen core, HSE06's shifts between gas molecules were set against all-electron ΔSCF in PySCF: O 1s was, on average over 15 shifts, 0.02 eV (1%) off. Each value is one atom's, in one small model, and atoms of one bonding differ by a few tenths of an eV in a glass. The core is frozen but for the hole."}], "members": [{"member": "50%: a vacancy of O, with N (built at O135), 0.1 Å into the amorphous InGaZnO₄ from interface 2: O256, 3.2 Å from the defect's centre, with bonds to three In and one Zn", "note": "With the defect in charge −1, 5 bonds beyond the defect's own atoms have formed or broken, so the changes include a rearrangement of the stack.", "HSE06": -0.26, "r²SCAN": -0.25, "PBEsol": -0.24}, {"member": "75%: a vacancy of O, with N (built at O135), 0.1 Å into the amorphous In₃GaZn₂O₈ from interface 2: O256, 3.3 Å from the defect's centre, with bonds to two In and two Zn", "HSE06": -0.28, "r²SCAN": -0.27, "PBEsol": -0.26}], "agreement": {"margin": 0.1, "all methods": {"on_each_member's_sign": {"agree": 2, "disagree": 0}, "on_each_pair's_order": {"agree": 0, "disagree": 0, "too_close_to_tell": 1}}, "r²SCAN against HSE06": {"on_each_member's_sign": {"agree": 2, "disagree": 0}, "on_each_pair's_order": {"agree": 0, "disagree": 0, "too_close_to_tell": 1}, "mean_difference": 0.01, "mean_absolute_difference_as_percent_of_the_mean_size": 3.7, "mean_absolute_difference_in_changes_between_members_as_percent_of_their_mean_size": null}, "PBEsol against HSE06": {"on_each_member's_sign": {"agree": 2, "disagree": 0}, "on_each_pair's_order": {"agree": 0, "disagree": 0, "too_close_to_tell": 1}, "mean_difference": 0.02, "mean_absolute_difference_as_percent_of_the_mean_size": 7.4, "mean_absolute_difference_in_changes_between_members_as_percent_of_their_mean_size": null}}}, {"quantity": "the change that the defect makes in an atom's Al 2p binding energy, in eV, with the defect in charge +5", "methods_and_checks": [{"for": ["50%: a vacancy of O, with N (built at O135), 1.9 Å into the amorphous InGaZnO₄ from interface 2: Al181, 4.7 Å from the defect's centre, with bonds to five O"], "about": "XPS binding energies by ΔSCF in VASP 6.6.1, with plane waves to 420 eV and PAW potentials, in the screened hybrid HSE06, the meta-GGA r²SCAN and the GGA PBEsol, each self-consistent. A binding energy is the total energy with one core electron taken from one atom, less the ground state's, with the atoms held. The valence electrons relax about the hole. The hole is spherical and has no spin, and the other core electrons are frozen, so there are no multiplets, spin–orbit splittings, satellites or widths. The structures were relaxed beforehand in our DFT code's HSE06. The runs have the one k-point (¼, ¼, ¼). The electron leaves the cell, and the hole's periodic images are removed by this study's own solution of Komsa and Pasquarello's model, with the layers' calculated optical permittivities. That leaves a lone hole at its nearest interface, with the thick layer on each side going on for ever, and with any layer of under 8.5 Å between them as it is. No layer has free carriers. The defect has the lowest form that a search found near its site, from starts that were built by rule or proposed by learned potentials. It's named as it was built, and its bonds show what it became. Only a few of the added and near atoms have a hole. Most near ones were picked for a bond to an added atom or for the largest change of their potential in our DFT code, so they aren't typical. Each charge has the spin that a search for lower electronic states found in our DFT code, and keeps it with the hole. Of the charges that stayed at the defect, those given are up to three that HSE06 has lowest as the Fermi level crosses the upper half of the gap of amorphous InGaZnO₄, with the one at its top, and the neutral one of a bare O vacancy. None under −4 was tried, and those over +4 only for some impurities and added protons. The defect's own images are removed by that model too, with static permittivities, and its cell is lined up with the clean stack at the far atoms. Each binding energy is calculated as a difference from the same line in a gas, and put on an absolute scale by the measured Al 2p at 79.33 eV in Al(C₅H₇O₂)₃ (as given in Schaaf, Lawrence Berkeley Laboratory preprint LBL-4176, 1975, on an old scale that is probably about 0.2 eV low). A shift uses no measured value. The valence edge of amorphous InGaZnO₄ is its bulk's, at the layer's middle in the clean stack, in each functional's own bands, and a crystal's includes spin–orbit coupling. Its distance from this cell's last filled level is our DFT code's, with r²SCAN's for PBEsol. A measurement from the Fermi level is higher by that level's height over the edge. Against measurements, this study's HSE06 values (r²SCAN's at metals) were off on average by 0.32 eV (28.4%) in 55 shifts of atoms at interfaces or defects (with the right sign in 50 of the 51 of 0.3 eV or more), 0.33 eV (12.1%) in 16 shifts between layers (with the right sign in 16 of the 16 of 0.3 eV or more) and 0.42 eV (42% of a typical shift of 1 eV) in 38 lines counted from another element's or from a metal's Fermi level. Our marks are 25% with nine right signs in ten for each of the first two groups, and 0.5 eV for the third. By those, the first misses. Without GeO₂'s values, whose miss led us to change Ge's PAW file, the first group was 0.29 eV (26.6%) off, and the first misses. 49 more measured values have no calculated one. A measured peak's assignment to a bonding is itself often inferred, and some were measured on another shell, as Ga's and Ge's 3d. As a test of the frozen core, HSE06's shifts between gas molecules were set against all-electron ΔSCF in PySCF: Al 2p was, on average over 2 shifts, 0.15 eV (12%) off. Each value is one atom's, in one small model, and atoms of one bonding differ by a few tenths of an eV in a glass. The core is frozen but for the hole."}, {"for": ["75%: a vacancy of O, with N (built at O135), 2.1 Å into the amorphous In₃GaZn₂O₈ from interface 2: Al181, 2.9 Å from the defect's centre, with bonds to four O"], "about": "XPS binding energies by ΔSCF in VASP 6.6.1, with plane waves to 420 eV and PAW potentials, in the screened hybrid HSE06, the meta-GGA r²SCAN and the GGA PBEsol, each self-consistent. A binding energy is the total energy with one core electron taken from one atom, less the ground state's, with the atoms held. The valence electrons relax about the hole. The hole is spherical and has no spin, and the other core electrons are frozen, so there are no multiplets, spin–orbit splittings, satellites or widths. The structures were relaxed beforehand in our DFT code's HSE06. The runs have the one k-point (¼, ¼, ¼). The electron leaves the cell, and the hole's periodic images are removed by this study's own solution of Komsa and Pasquarello's model, with the layers' calculated optical permittivities. That leaves a lone hole at its nearest interface, with the thick layer on each side going on for ever, and with any layer of under 8.5 Å between them as it is. No layer has free carriers. The defect has the lowest form that a search found near its site, from starts that were built by rule or proposed by learned potentials. It's named as it was built, and its bonds show what it became. Only a few of the added and near atoms have a hole. Most near ones were picked for a bond to an added atom or for the largest change of their potential in our DFT code, so they aren't typical. Each charge has the spin that a search for lower electronic states found in our DFT code, and keeps it with the hole. Of the charges that stayed at the defect, those given are up to three that HSE06 has lowest as the Fermi level crosses the upper half of the gap of amorphous In₃GaZn₂O₈, with the one at its top, and the neutral one of a bare O vacancy. None under −4 was tried, and those over +4 only for some impurities and added protons. The defect's own images are removed by that model too, with static permittivities, and its cell is lined up with the clean stack at the far atoms. Each binding energy is calculated as a difference from the same line in a gas, and put on an absolute scale by the measured Al 2p at 79.33 eV in Al(C₅H₇O₂)₃ (as given in Schaaf, Lawrence Berkeley Laboratory preprint LBL-4176, 1975, on an old scale that is probably about 0.2 eV low). A shift uses no measured value. The valence edge of amorphous In₃GaZn₂O₈ is its bulk's, at the layer's middle in the clean stack, in each functional's own bands, and a crystal's includes spin–orbit coupling. Its distance from this cell's last filled level is our DFT code's, with r²SCAN's for PBEsol. A measurement from the Fermi level is higher by that level's height over the edge. Against measurements, this study's HSE06 values (r²SCAN's at metals) were off on average by 0.32 eV (28.4%) in 55 shifts of atoms at interfaces or defects (with the right sign in 50 of the 51 of 0.3 eV or more), 0.33 eV (12.1%) in 16 shifts between layers (with the right sign in 16 of the 16 of 0.3 eV or more) and 0.42 eV (42% of a typical shift of 1 eV) in 38 lines counted from another element's or from a metal's Fermi level. Our marks are 25% with nine right signs in ten for each of the first two groups, and 0.5 eV for the third. By those, the first misses. Without GeO₂'s values, whose miss led us to change Ge's PAW file, the first group was 0.29 eV (26.6%) off, and the first misses. 49 more measured values have no calculated one. A measured peak's assignment to a bonding is itself often inferred, and some were measured on another shell, as Ga's and Ge's 3d. As a test of the frozen core, HSE06's shifts between gas molecules were set against all-electron ΔSCF in PySCF: Al 2p was, on average over 2 shifts, 0.15 eV (12%) off. Each value is one atom's, in one small model, and atoms of one bonding differ by a few tenths of an eV in a glass. The core is frozen but for the hole."}], "members": [{"member": "50%: a vacancy of O, with N (built at O135), 1.9 Å into the amorphous InGaZnO₄ from interface 2: Al181, 4.7 Å from the defect's centre, with bonds to five O", "note": "With the defect in charge +5, the passivant has left the vacancy's neighbours, and bonds only to O257 and O256; N271 lies 2.5 Å from the site of O135, on which it was put; 36 bonds beyond the defect's own atoms have formed or broken, so the changes include a rearrangement of the stack; the far atoms' levels scatter by up to 0.30 eV about the model of its charge (30% of a shift of 1 eV), so the correction and line-up that all its values share are less sure. ", "HSE06": 1.48, "r²SCAN": 1.46, "PBEsol": 1.35}, {"member": "75%: a vacancy of O, with N (built at O135), 2.1 Å into the amorphous In₃GaZn₂O₈ from interface 2: Al181, 2.9 Å from the defect's centre, with bonds to four O", "note": "With the defect in charge +5, the passivant has left the vacancy's neighbours, and bonds only to O256 and O121; the vacancy has moved or spread from the site that is named; O256 lies 2.6 Å from its own site in the clean stack; N271 lies 1.6 Å from the site of O135, on which it was put; 39 bonds beyond the defect's own atoms have formed or broken, so the changes include a rearrangement of the stack; the far atoms' levels scatter by up to 0.18 eV about the model of its charge (18% of a shift of 1 eV), so the correction and line-up that all its values share are less sure. "}]}, {"quantity": "the change that the defect makes in an atom's In 3d binding energy, in eV, with the defect in charge +5", "methods_and_checks": [{"for": ["50%: a vacancy of O, with N (built at O135), 1.9 Å into the amorphous InGaZnO₄ from interface 2: In32, 2.8 Å from the defect's centre, with bonds to six O"], "about": "XPS binding energies by ΔSCF in VASP 6.6.1, with plane waves to 420 eV and PAW potentials, in the screened hybrid HSE06, the meta-GGA r²SCAN and the GGA PBEsol, each self-consistent. A binding energy is the total energy with one core electron taken from one atom, less the ground state's, with the atoms held. The valence electrons relax about the hole. The hole is spherical and has no spin, and the other core electrons are frozen, so there are no multiplets, spin–orbit splittings, satellites or widths. The structures were relaxed beforehand in our DFT code's HSE06. The runs have the one k-point (¼, ¼, ¼). The electron leaves the cell, and the hole's periodic images are removed by this study's own solution of Komsa and Pasquarello's model, with the layers' calculated optical permittivities. That leaves a lone hole at its nearest interface, with the thick layer on each side going on for ever, and with any layer of under 8.5 Å between them as it is. No layer has free carriers. The defect has the lowest form that a search found near its site, from starts that were built by rule or proposed by learned potentials. It's named as it was built, and its bonds show what it became. Only a few of the added and near atoms have a hole. Most near ones were picked for a bond to an added atom or for the largest change of their potential in our DFT code, so they aren't typical. Each charge has the spin that a search for lower electronic states found in our DFT code, and keeps it with the hole. Of the charges that stayed at the defect, those given are up to three that HSE06 has lowest as the Fermi level crosses the upper half of the gap of amorphous InGaZnO₄, with the one at its top, and the neutral one of a bare O vacancy. None under −4 was tried, and those over +4 only for some impurities and added protons. The defect's own images are removed by that model too, with static permittivities, and its cell is lined up with the clean stack at the far atoms. Each binding energy is calculated as a difference from the same line in a gas. A shift uses no measured value. The valence edge of amorphous InGaZnO₄ is its bulk's, at the layer's middle in the clean stack, in each functional's own bands, and a crystal's includes spin–orbit coupling. Its distance from this cell's last filled level is our DFT code's, with r²SCAN's for PBEsol. A measurement from the Fermi level is higher by that level's height over the edge. Against measurements, this study's HSE06 values (r²SCAN's at metals) were off on average by 0.32 eV (28.4%) in 55 shifts of atoms at interfaces or defects (with the right sign in 50 of the 51 of 0.3 eV or more), 0.33 eV (12.1%) in 16 shifts between layers (with the right sign in 16 of the 16 of 0.3 eV or more) and 0.42 eV (42% of a typical shift of 1 eV) in 38 lines counted from another element's or from a metal's Fermi level. Our marks are 25% with nine right signs in ten for each of the first two groups, and 0.5 eV for the third. By those, the first misses. Without GeO₂'s values, whose miss led us to change Ge's PAW file, the first group was 0.29 eV (26.6%) off, and the first misses. 49 more measured values have no calculated one. A measured peak's assignment to a bonding is itself often inferred, and some were measured on another shell, as Ga's and Ge's 3d. Of the shifts in the first two groups, In's 2 were 0.20 eV (41%) off, too small. As a test of the frozen core, HSE06's shifts between gas molecules were set against all-electron ΔSCF in PySCF: In 3d was, in one shift, within 0.01 eV (1%). Each value is one atom's, in one small model, and atoms of one bonding differ by a few tenths of an eV in a glass. The core is frozen but for the hole."}, {"for": ["75%: a vacancy of O, with N (built at O135), 2.1 Å into the amorphous In₃GaZn₂O₈ from interface 2: In32, 3.0 Å from the defect's centre, with bonds to four O"], "about": "XPS binding energies by ΔSCF in VASP 6.6.1, with plane waves to 420 eV and PAW potentials, in the screened hybrid HSE06, the meta-GGA r²SCAN and the GGA PBEsol, each self-consistent. A binding energy is the total energy with one core electron taken from one atom, less the ground state's, with the atoms held. The valence electrons relax about the hole. The hole is spherical and has no spin, and the other core electrons are frozen, so there are no multiplets, spin–orbit splittings, satellites or widths. The structures were relaxed beforehand in our DFT code's HSE06. The runs have the one k-point (¼, ¼, ¼). The electron leaves the cell, and the hole's periodic images are removed by this study's own solution of Komsa and Pasquarello's model, with the layers' calculated optical permittivities. That leaves a lone hole at its nearest interface, with the thick layer on each side going on for ever, and with any layer of under 8.5 Å between them as it is. No layer has free carriers. The defect has the lowest form that a search found near its site, from starts that were built by rule or proposed by learned potentials. It's named as it was built, and its bonds show what it became. Only a few of the added and near atoms have a hole. Most near ones were picked for a bond to an added atom or for the largest change of their potential in our DFT code, so they aren't typical. Each charge has the spin that a search for lower electronic states found in our DFT code, and keeps it with the hole. Of the charges that stayed at the defect, those given are up to three that HSE06 has lowest as the Fermi level crosses the upper half of the gap of amorphous In₃GaZn₂O₈, with the one at its top, and the neutral one of a bare O vacancy. None under −4 was tried, and those over +4 only for some impurities and added protons. The defect's own images are removed by that model too, with static permittivities, and its cell is lined up with the clean stack at the far atoms. Each binding energy is calculated as a difference from the same line in a gas. A shift uses no measured value. The valence edge of amorphous In₃GaZn₂O₈ is its bulk's, at the layer's middle in the clean stack, in each functional's own bands, and a crystal's includes spin–orbit coupling. Its distance from this cell's last filled level is our DFT code's, with r²SCAN's for PBEsol. A measurement from the Fermi level is higher by that level's height over the edge. Against measurements, this study's HSE06 values (r²SCAN's at metals) were off on average by 0.32 eV (28.4%) in 55 shifts of atoms at interfaces or defects (with the right sign in 50 of the 51 of 0.3 eV or more), 0.33 eV (12.1%) in 16 shifts between layers (with the right sign in 16 of the 16 of 0.3 eV or more) and 0.42 eV (42% of a typical shift of 1 eV) in 38 lines counted from another element's or from a metal's Fermi level. Our marks are 25% with nine right signs in ten for each of the first two groups, and 0.5 eV for the third. By those, the first misses. Without GeO₂'s values, whose miss led us to change Ge's PAW file, the first group was 0.29 eV (26.6%) off, and the first misses. 49 more measured values have no calculated one. A measured peak's assignment to a bonding is itself often inferred, and some were measured on another shell, as Ga's and Ge's 3d. Of the shifts in the first two groups, In's 2 were 0.20 eV (41%) off, too small. As a test of the frozen core, HSE06's shifts between gas molecules were set against all-electron ΔSCF in PySCF: In 3d was, in one shift, within 0.01 eV (1%). Each value is one atom's, in one small model, and atoms of one bonding differ by a few tenths of an eV in a glass. The core is frozen but for the hole."}], "members": [{"member": "50%: a vacancy of O, with N (built at O135), 1.9 Å into the amorphous InGaZnO₄ from interface 2: In32, 2.8 Å from the defect's centre, with bonds to six O", "note": "With the defect in charge +5, the passivant has left the vacancy's neighbours, and bonds only to O257 and O256; N271 lies 2.5 Å from the site of O135, on which it was put; 36 bonds beyond the defect's own atoms have formed or broken, so the changes include a rearrangement of the stack; the far atoms' levels scatter by up to 0.30 eV about the model of its charge (30% of a shift of 1 eV), so the correction and line-up that all its values share are less sure. ", "HSE06": 1.89, "r²SCAN": 1.77, "PBEsol": 1.63}, {"member": "75%: a vacancy of O, with N (built at O135), 2.1 Å into the amorphous In₃GaZn₂O₈ from interface 2: In32, 3.0 Å from the defect's centre, with bonds to four O", "note": "With the defect in charge +5, the passivant has left the vacancy's neighbours, and bonds only to O256 and O121; the vacancy has moved or spread from the site that is named; O256 lies 2.6 Å from its own site in the clean stack; N271 lies 1.6 Å from the site of O135, on which it was put; 39 bonds beyond the defect's own atoms have formed or broken, so the changes include a rearrangement of the stack; the far atoms' levels scatter by up to 0.18 eV about the model of its charge (18% of a shift of 1 eV), so the correction and line-up that all its values share are less sure. "}]}]}